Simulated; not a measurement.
{"formula": "Ba5Nb4O15", "space_group": "P-3m1", "property": "the electronic and static permittivities, Born charges and optical vibrations at Γ", "method": {"name": "the dielectric response, starting from the crystal as relaxed in r²SCANh", "program": "our DFT code", "run_in": "r²SCANh", "as_run": ["Our DFT code calculated the response to a field and the vibrations at Γ by perturbation theory in r²SCANh, for the relaxed crystal. The force constants come from a coarser k-mesh than usual, and are corrected by the change that r²SCAN shows between the two."], "by_quantity": ["birefringence: r²SCANh, of the electrons alone, at long wavelengths; in size", "refractive index: r²SCANh, of the electrons alone, at long wavelengths"], "in_general": "Perturbation theory gives the electronic permittivity and, except in most magnets, the Born charges. Where it can't take the ground state's functional, another stands in. Harmonic vibrations give the ions' part. Against measurements, r²SCAN's electronic permittivity was typically 5% off (HSE06's 2%), at worst 31% high or 66% low, and the top frequency 3%. Across 120 crystals, r²SCAN's static permittivity was typically 4% off below 20, and 21% above. Our DFT code gives the electrons' response and force constants. A repeat uses VASP. Our own scripts take slopes where runs give only forces or Berry phases, impose symmetry and sum rules, find the modes, and apply Gonze and Lee's formulas."}, "notes": ["Our DFT code calculated the response to a field and the vibrations at Γ by perturbation theory in r²SCANh, for the relaxed crystal. The force constants come from a coarser k-mesh than usual, and are corrected by the change that r²SCAN shows between the two."], "values": {"electronic_permittivity": 4.42, "static_permittivity": 71.1, "refractive_index": 2.103, "birefringence": 0.122, "lowest_optical_vibration_at_Γ_in_cm⁻¹": 67, "highest_vibration_at_Γ_without_the_longitudinal_shift_in_cm⁻¹": 866, "highest_vibration_at_Γ_with_the_longitudinal_shift_in_cm⁻¹": 872}, "structure": {"cell": {"a": 5.797, "c": 11.797}, "sites": [["Ba", "1a", 0, 0, 0], ["Ba", "2d", "1/3", "2/3", 0.2083], ["Ba", "2d", "1/3", "2/3", 0.5706], ["Nb", "2c", 0, 0, 0.3166], ["Nb", "2d", "1/3", "2/3", 0.8949], ["O", "3e", 0.5, 0, 0], ["O", "6i", 0.1632, 0.8368, 0.3867], ["O", "6i", 0.1698, 0.8302, 0.8084]], "relaxed_in": "r²SCANh", "starting_structure": "a measured one from the Crystallography Open Database"}, "notes_on_the_results": {"notes": ["Electronic permittivity ε∞, with the ions held: 4.59 in the plane of a and b and 4.08 along c, with a mean of 4.42. Well below the gap and above the vibrations, the mean gives a refractive index of 2.103, and the birefringence is 0.122, with the lower index for a field along c.", "Born charges in e, as means over directions, with their range over an element's sites: Ba +2.62 to +3.09, Nb +5.80 to +7.19, O −2.99 to −2.42.", "Static permittivity, with the ions free and the cell held: 95.9 in the plane of a and b and 21.5 along c, with a mean of 71.1. Of the 66.7 that the ions add to the mean, 24.7 comes from the vibration at 109 cm⁻¹ (kinetic energy 55% O and 38% Ba), 19.2 from that at 67 cm⁻¹ (71% Ba and 21% O) and 10.4 from that at 113 cm⁻¹ (75% Ba and 22% O). The polar vibrations' mean frequency, weighted by what each adds and taken over inverse squares, is 93 cm⁻¹.", "Optical vibrations at Γ, without the longitudinal shift, run from 67 to 866 cm⁻¹, and number 69. The lowest one's kinetic energy is 71% Ba and 21% O, and the highest one's 95% O. With the field that a long polar wave brings, the highest frequency in any direction is 872 cm⁻¹."]}, "run_times": {"this_calculation": ["Our DFT code, r²SCANh DFPT Γ-point phonons with their ground state (24 atoms, 18 k-points): 16 min on 32 vCPUs (AMD EPYC).", "Our DFT code, r²SCAN DFPT Γ-point phonons with their ground state, 2 runs (24 atoms): 2.7 min (18 k-points) and 10 min (36 k-points) on 16 vCPUs.", "Our DFT code, r²SCANh single point (24 atoms, 9 k-points): 72 s on 16 vCPUs (AMD EPYC).", "Our DFT code, r²SCANh DFPT permittivity and Born charges with their ground state (24 atoms, 9 k-points): 2.0 min on 16 vCPUs (AMD EPYC).", "Our DFT code, r²SCANh DFPT permittivity and Born charges with their ground state (24 atoms, 36 k-points): 7.2 min on 32 vCPUs (AMD EPYC).", "Our DFT code, r²SCAN DFPT permittivity and Born charges with their ground state (24 atoms, 9 k-points): 67 s on 4 vCPUs (AMD EPYC).", "Our DFT code, r²SCAN DFPT permittivity and Born charges with their ground state (24 atoms, 36 k-points, 48-point k-mesh for the field's response in a reduced basis): 1.9 min on 16 vCPUs (AMD EPYC).", "Together these used 17 vCPU-hours."]}}